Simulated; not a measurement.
{"film": "amorphous GeO₂", "gas": "He", "method": "Plane-wave PAW DFT in VASP 6.6.1, at Γ, in fixed periodic cells with one neutral molecule or atom of the gas. The learned potential PET-MAD-S 1.6, with D3, proposed the sites and paths, and chose the optimiser's steps. Any structure here was then relaxed on r²SCAN+rVV10's own forces, with a cutoff of 400 eV and VASP's standard PAW datasets for most non-metals. Those settings also gave the vibrations, and leave multiple bonds such as N₂'s about 1% too long. Energies are single points at those structures, with more accurate datasets and a cutoff of 600 eV, in r²SCAN+rVV10, rev-vdW-DF2, PBE0-D3(BJ) and r²SCAN. The last lacks long-range dispersion, and any of them may prefer another site or path than the first's. Spin is assumed to be absent. Energies have no zero-point or thermal term, unless they say so.", "cells": "The film is modelled by 6 periodic cells, with no surface, which were chosen from 11 for a low energy and a wide gap. First the learned potential PET-MAD-S 1.6 quenched them from the melt at a median of about 60 K/ps, with springs to keep hot anions from pairing. r²SCAN, in an earlier build of our DFT code, then aged each by keeping whichever of over 100 local disturbances lowered it, and r²SCAN+rVV10 relaxed it to zero stress. This case tried 5 of them, with their atoms relaxed again in VASP.", "check_against_measurements": "This case has no verdict of its own. r²SCAN+rVV10's medians, with zero-point energy, were compared with measurements by marks that were set beforehand. Plain, melt-quenched amorphous SiO₂ passes, against silica glass. For He, Ne, H₂, O₂, Ar and N₂ the barriers to diffusion are off by 0.11 eV (14%) on average, and the permeabilities, at 200 to 1,000 °C, by a factor of 5. With Kr too, the permeabilities' activation energies are off by 0.16 eV (19%). Ar's barriers are too high, and O₂'s and N₂'s too low. SiO₂ of ordinary density that was built by bond switching is too open: its permeabilities are about 30 times too high, and their activation energies just miss their mark of 25%. A looser set of four barriers to diffusion, whose real films may differ from these cells, is off by 44%, and misses its mark of 35%. He's in amorphous ZrSiO₄ is within 1%, and water's is too low by under 10% in SiO₂ and by about a quarter in porous SiCOH, but H₂'s in hydrogenated carbon is six times too high. Against membranes that probably have pores or defects, with no mark, the activation energies of He and H₂ in SiC:H are six to eight times too high, and in the most methylated SiCOH, He's is about 20% too high and CO₂'s a third of the measured one. So a deposited film may pass a gas far more easily than these cells do.", "known_errors": "These are of the barrier to permeation in r²SCAN+rVV10, with percentages of the values' mean size. A case's cells scatter by 0.42 eV (37%) on average, as a standard deviation, so a median of five is itself rough. In cells of 22 films, nearly all of light elements, eight k-points or single points in a second code (our DFT code) each moved it by under 0.01 eV (under 1%) on average. Relaxing at the final settings moved it by 0.02 eV (1%), mostly through one cell that fell by a fifth. In the learned potential, eight copies of the cell with one molecule lowered it by 0.04 eV (3%) on average, and by up to 0.12 eV, in the 20 that converged. A harder search from another seed gave the same value, to 0.03 eV, in 24 of 28 cells, a lower one in two, a higher one in one, and no path in one. ", "film_alone": {"atoms_in_a_cell": {"Ge": 36, "O": 72}, "density_g_per_cm3": 3.62, "median_gap_at_Γ_eV": {"r²SCAN+rVV10": 3.68, "rev-vdW-DF2": 3.05, "PBE0-D3(BJ)": 5.77, "r²SCAN": 3.72}}, "definitions": "A cell's path is the lowest that was found on which the gas can go on without end, in any one direction, through the periodic film. A window is a narrow place between two voids, and a top is a maximum of the energy along a path. The barrier to permeation is the highest top's energy minus the free gas's, and is negative where the whole path lies below that. The barrier to diffusion is that top's energy minus the cell's lowest site's, for a gas that has come to equilibrium among the sites. The gas has to stay whole, with no new covalent bond, though it may bind to a metal's ion, and H₂O, NH₃, HF and H₂ to any cation. Nothing here includes pinholes, cracks, grain boundaries, pores wider than a cell or transport after a reaction, any of which can carry far more in a real film. The potential searched the windows, dropping any hop in which the gas reacts, and it alone shows that a path joins up. DFT converged those of its tops that could be the highest, and their rivals, and then relaxed to both sides of the highest. A ring is a loop of the film's bonds at that top. The gas is followed in straight lines from the top to the minima on both sides, and may cross the smallest ring well before or after the top, which counts only if that ring is still whole. A larger ring is also named if one was found around the gas at the top. A top's lowest vibration is taken for the one along the path, and is left out. The gas's vibrations are harmonic, with the film held. One whose force constant is negative or under 0.05 eV/Å² is listed as soft, and is raised to that wherever it's used. The film's strain energy is that of its atoms as they stand, with the gas taken away, minus the relaxed film's. Two of the film's atoms count as bonded up to 0.33 Å beyond their covalent radii's sum, but not a metal to a metal, Si or Ge, nor two cations that only share an edge. A bond is listed as broken or made only if their distance also changes by more than 0.5 Å.", "cells_with_a_value": 5, "median_barrier_to_permeation_eV": {"r²SCAN+rVV10": 0.17, "rev-vdW-DF2": 0.23, "PBE0-D3(BJ)": 0.2, "r²SCAN": 0.22}, "methods_with_dispersion_agree_on_that": {"on_the_sign": true, "spread_eV": 0.06, "as_a_percent_of_r²SCAN+rVV10's": 35}, "median_barrier_to_diffusion_eV": {"r²SCAN+rVV10": 0.21, "rev-vdW-DF2": 0.28, "PBE0-D3(BJ)": 0.24, "r²SCAN": 0.22}, "r²SCAN+rVV10's_medians_with_the_gas's_zero-point_energy_eV": {"permeation": 0.21, "diffusion": 0.23}, "rough_permeability": {"about": "By transition-state theory at each cell's highest top alone: (kT/h) × (q_top/q_gas) × exp(−E/kT) × L²/(3V) ÷ RT. E is the barrier to permeation with no zero-point energy, L the path's repeat and V the cell's volume. q_top is the partition function of the gas's vibrations there, less the lowest, and q_gas the free ideal gas's in a unit volume, both from the bottoms of their wells. Every method takes r²SCAN+rVV10's vibrations. For a dilute gas, the flux through a film is this times the difference in pressure, divided by the thickness. It leaves out other paths and tops, tunnelling, the film's own motion and any change in the film on heating. It's therefore uncertain by a power of ten at best, and by many where the barrier is high, the film is cold or the cells differ.", "median_log10_of_mol_per_m_s_Pa": {"25 °C": {"r²SCAN+rVV10": -16.3, "rev-vdW-DF2": -17.3, "PBE0-D3(BJ)": -16.7, "r²SCAN": -17.1}, "200 °C": {"r²SCAN+rVV10": -15.1, "rev-vdW-DF2": -15.7, "PBE0-D3(BJ)": -15.4, "r²SCAN": -15.6}, "400 °C": {"r²SCAN+rVV10": -14.4, "rev-vdW-DF2": -14.9, "PBE0-D3(BJ)": -14.6, "r²SCAN": -14.8}}, "r²SCAN+rVV10's_in_each_cell": {"25 °C": [-16.1, -15.3, -20.8, -16.3, -20.5], "200 °C": [-15.0, -14.4, -18.0, -15.1, -17.6], "400 °C": [-14.4, -13.9, -16.6, -14.4, -16.2]}}, "by_cell": {"cell 1": {"search": "The potential tried 71 windows and relaxed 11 hops among 28 sites, in 4,436 force calls. The path repeats after 12.7 Å. DFT was run at 3 of its 6 tops, and at 0 of rival paths.", "highest_top": {"energy_above_the_free_gas_eV": {"r²SCAN+rVV10": 0.16, "rev-vdW-DF2": 0.19, "PBE0-D3(BJ)": 0.16, "r²SCAN": 0.21}, "r²SCAN+rVV10": {"it_is": "a converged saddle", "zero-point_energy_above_the_free_gas's_eV": 0.04, "gas's_wavenumbers_per_cm": [270, 370], "nearest_contacts_Å": "He···O 2.38, He···O 2.39, He···O 2.51, He···O 2.71, He···O 2.75, He···Ge 3.00", "gas's_Bader_charge": -0.02, "from_its_centre_to_the_untouched_film's_nearest_atom_Å": 2.24, "film's_largest_move_Å": "O 0.15", "film's_strain_energy_eV": 0.03, "film's_bonds_changed": "none", "film's_atoms_within_4_Å_of_that_centre": "O 0.14 1.11 -2.10; O -0.64 0.41 2.27; O 0.06 -2.46 0.48; O 1.27 -1.51 -1.86; O 1.00 2.55 0.26; Ge 1.24 2.32 -1.45; O -2.29 -1.91 -0.97; Ge 1.21 -2.87 -0.78; Ge -1.65 -2.78 0.39; Ge -1.47 -1.01 2.91; O -2.35 -2.04 1.82; O -3.71 0.27 0.38; Ge 0.32 0.62 -3.78; Ge -0.31 1.63 3.50; O 2.86 1.83 -1.90; Ge -3.78 -1.00 -0.85"}}, "barrier_to_diffusion_eV": {"r²SCAN+rVV10": 0.19, "rev-vdW-DF2": 0.24, "PBE0-D3(BJ)": 0.21, "r²SCAN": 0.21}, "the_step_across_that_top_in_r²SCAN+rVV10": {"gas's_move_Å": 5.4, "film's_largest_move_Å": 0.1, "smallest_ring_found_that_the_gas_passes_through": "Ge₈O₈", "top_above_the_minima_on_its_two_sides,_at_the_relaxations'_settings_eV": [0.2, 0.19]}}, "cell 2": {"search": "The potential tried 73 windows and relaxed 25 hops among 33 sites, in 5,218 force calls. The path repeats after 11.8 Å. DFT was run at 1 of its 7 tops, and at 1 of rival paths.", "highest_top": {"energy_above_the_free_gas_eV": {"r²SCAN+rVV10": 0.12, "rev-vdW-DF2": 0.14, "PBE0-D3(BJ)": 0.11, "r²SCAN": 0.16}, "r²SCAN+rVV10": {"it_is": "a converged saddle", "zero-point_energy_above_the_free_gas's_eV": 0.03, "gas's_wavenumbers_per_cm": [200, 310], "nearest_contacts_Å": "He···O 2.55, He···O 2.58, He···O 2.65, He···O 2.67, He···O 2.81, He···Ge 3.00", "gas's_Bader_charge": -0.02, "from_its_centre_to_the_untouched_film's_nearest_atom_Å": 2.27, "film's_largest_move_Å": "O 0.33", "film's_strain_energy_eV": 0.05, "film's_bonds_changed": "none", "film's_atoms_within_4_Å_of_that_centre": "O -2.09 -0.60 -1.33; O 2.18 0.50 1.27; O -1.57 -1.74 1.23; O 1.70 1.04 -1.78; O 0.71 2.70 0.33; Ge -2.14 -2.07 -0.39; O 0.52 -1.05 2.99; Ge 1.27 2.70 -1.32; Ge 1.91 2.20 1.53; Ge 2.17 -0.76 2.48; Ge -0.68 -2.26 2.62; O -1.06 -3.23 -1.13; O -0.24 0.60 -3.81; Ge 1.49 0.80 -3.51; Ge -3.26 0.41 -2.16; O -2.47 1.96 -2.38"}}, "barrier_to_diffusion_eV": {"r²SCAN+rVV10": 0.15, "rev-vdW-DF2": 0.2, "PBE0-D3(BJ)": 0.14, "r²SCAN": 0.16}, "the_step_across_that_top_in_r²SCAN+rVV10": {"gas's_move_Å": 5.6, "film's_largest_move_Å": 0.0, "smallest_ring_found_that_the_gas_passes_through": "Ge₇O₇", "top_above_the_minima_on_its_two_sides,_at_the_relaxations'_settings_eV": [0.15, 0.15]}}, "cell 3": {"search": "The potential tried 74 windows and relaxed 31 hops among 21 sites, in 11,079 force calls. The path repeats after 11.8 Å. DFT was run at 2 of its 6 tops, and at 2 of rival paths.", "highest_top": {"energy_above_the_free_gas_eV": {"r²SCAN+rVV10": 0.42, "rev-vdW-DF2": 0.49, "PBE0-D3(BJ)": 0.42, "r²SCAN": 0.47}, "r²SCAN+rVV10": {"it_is": "a converged saddle", "zero-point_energy_above_the_free_gas's_eV": 0.05, "gas's_wavenumbers_per_cm": [390, 460], "nearest_contacts_Å": "He···O 2.32, He···O 2.32, He···O 2.40, He···O 2.56, He···O 2.56, He···Ge 2.75", "gas's_Bader_charge": -0.02, "from_its_centre_to_the_untouched_film's_nearest_atom_Å": 1.95, "film's_largest_move_Å": "O 0.42", "film's_strain_energy_eV": 0.12, "film's_bonds_changed": "none", "film's_atoms_within_4_Å_of_that_centre": "O -0.41 0.41 -2.24; O 1.12 1.83 0.88; O 0.00 -2.36 0.42; O -2.36 -0.72 -0.68; O 0.52 -0.47 2.46; Ge -1.54 -2.25 -0.38; Ge 1.71 0.72 2.12; Ge -0.37 2.69 1.18; O -1.49 1.66 2.04; Ge 0.53 -2.17 2.08; Ge -2.12 0.08 -2.23; O -1.19 3.17 -0.26; O 1.81 1.84 -2.24; O 3.13 -0.01 1.51; Ge 0.22 1.84 -3.02; O -1.39 -2.82 -2.03"}}, "barrier_to_diffusion_eV": {"r²SCAN+rVV10": 0.45, "rev-vdW-DF2": 0.53, "PBE0-D3(BJ)": 0.44, "r²SCAN": 0.45}, "the_step_across_that_top_in_r²SCAN+rVV10": {"gas's_move_Å": 4.4, "film's_largest_move_Å": 0.2, "smallest_ring_found_that_the_gas_passes_through": "Ge₇O₇", "top_above_the_minima_on_its_two_sides,_at_the_relaxations'_settings_eV": [0.46, 0.08]}}, "cell 4": {"search": "The potential tried 74 windows and relaxed 32 hops among 23 sites, in 6,847 force calls. The path repeats after 11.9 Å. DFT was run at 1 of its 6 tops, and at 2 of rival paths.", "highest_top": {"energy_above_the_free_gas_eV": {"r²SCAN+rVV10": 0.17, "rev-vdW-DF2": 0.23, "PBE0-D3(BJ)": 0.2, "r²SCAN": 0.22}, "r²SCAN+rVV10": {"it_is": "a converged saddle", "zero-point_energy_above_the_free_gas's_eV": 0.04, "gas's_wavenumbers_per_cm": [200, 380], "nearest_contacts_Å": "He···O 2.43, He···O 2.52, He···O 2.73, He···Ge 2.76, He···O 2.82, He···O 2.88", "gas's_Bader_charge": -0.02, "from_its_centre_to_the_untouched_film's_nearest_atom_Å": 2.1, "film's_largest_move_Å": "O 0.43", "film's_strain_energy_eV": 0.07, "film's_bonds_changed": "none", "film's_atoms_within_4_Å_of_that_centre": "O 2.17 -0.87 -0.68; O -2.41 0.67 0.31; O -0.68 0.63 2.57; Ge -2.33 0.43 -1.41; O -1.15 1.59 -2.02; O 1.79 -0.60 2.17; O -1.92 -1.20 -1.81; Ge 1.04 0.94 2.56; O 1.59 2.15 1.40; Ge 2.96 -0.65 0.87; Ge 1.58 -2.35 -1.43; Ge -2.20 1.22 1.94; O 0.51 -3.25 -0.36; O 0.69 -1.88 -2.86; O -0.78 3.63 0.05; Ge -1.04 -1.99 -3.11; Ge -1.42 3.26 -1.53"}}, "barrier_to_diffusion_eV": {"r²SCAN+rVV10": 0.21, "rev-vdW-DF2": 0.28, "PBE0-D3(BJ)": 0.24, "r²SCAN": 0.22}, "the_step_across_that_top_in_r²SCAN+rVV10": {"gas's_move_Å": 6.4, "film's_largest_move_Å": 0.1, "smallest_ring_found_that_the_gas_passes_through": "Ge₆O₆", "top_above_the_minima_on_its_two_sides,_at_the_relaxations'_settings_eV": [0.16, 0.21]}}, "cell 5": {"search": "The potential tried 74 windows and relaxed 32 hops among 26 sites, in 12,322 force calls. The path repeats after 19.8 Å. DFT was run at 2 of its 8 tops, and at 7 of rival paths.", "highest_top": {"energy_above_the_free_gas_eV": {"r²SCAN+rVV10": 0.42, "rev-vdW-DF2": 0.5, "PBE0-D3(BJ)": 0.39, "r²SCAN": 0.47}, "r²SCAN+rVV10": {"it_is": "a converged saddle", "zero-point_energy_above_the_free_gas's_eV": 0.05, "gas's_wavenumbers_per_cm": [380, 460], "nearest_contacts_Å": "He···O 2.28, He···O 2.33, He···O 2.38, He···O 2.49, He···O 2.51, He···Ge 2.59", "gas's_Bader_charge": -0.02, "from_its_centre_to_the_untouched_film's_nearest_atom_Å": 1.98, "film's_largest_move_Å": "O 0.37", "film's_strain_energy_eV": 0.12, "film's_bonds_changed": "none", "film's_atoms_within_4_Å_of_that_centre": "O 1.22 -1.74 -0.83; O -1.30 1.71 -0.90; O -0.77 0.63 2.16; O -0.57 -2.13 1.17; O 1.59 1.26 -1.47; Ge 0.32 2.36 -1.00; Ge -0.15 -1.02 2.43; Ge 0.54 -3.01 0.13; O 0.86 3.01 0.55; O 1.57 -0.88 2.80; Ge 2.57 -1.35 -1.83; Ge -2.57 2.51 0.01; Ge 3.30 1.41 -1.01; O 3.69 -0.29 -0.96; O -3.43 1.55 1.19; Ge -0.55 1.67 3.58"}}, "barrier_to_diffusion_eV": {"r²SCAN+rVV10": 0.47, "rev-vdW-DF2": 0.56, "PBE0-D3(BJ)": 0.45, "r²SCAN": 0.48}, "the_step_across_that_top_in_r²SCAN+rVV10": {"gas's_move_Å": 5.1, "film's_largest_move_Å": 0.1, "smallest_ring_found_that_the_gas_passes_through": "Ge₈O₈", "top_above_the_minima_on_its_two_sides,_at_the_relaxations'_settings_eV": [0.31, 0.46]}}}, "run_times": ["r²SCAN+rVV10 relaxation and vibrations of the free gas, in VASP (1 atoms): 45 s on 16 vCPUs (AMD EPYC).", "single points in r²SCAN+rVV10, then rev-vdW-DF2, then r²SCAN, then PBE0-D3(BJ), in VASP, 16 runs (1 to 109 atoms): 185 to 4,914 s each on 16 vCPUs (AMD EPYC, Intel Xeon).", "r²SCAN+rVV10 relaxation of the film alone, in VASP, 8 runs (108 atoms): 609 to 1,464 s each on 16 vCPUs (AMD EPYC, Intel Xeon).", "the search for sites and paths with the learned potential PET-MAD-S 1.6, 5 runs (109 atoms): 729 to 1,746 s each on 16 vCPUs (AMD EPYC, Intel Xeon).", "r²SCAN+rVV10 relaxation of the gas at a site, in VASP, 20 runs (109 atoms): 217 to 1,224 s each on 16 vCPUs (AMD EPYC, Intel Xeon).", "r²SCAN+rVV10 search for the saddle at a top, in VASP, 21 runs (109 atoms): 539 to 1,534 s each on 16 vCPUs (AMD EPYC, Intel Xeon).", "r²SCAN+rVV10 relaxations from both sides of the highest top, in VASP, 5 runs (109 atoms): 1,568 to 4,028 s each on 16 vCPUs (AMD EPYC, Intel Xeon).", "single points in r²SCAN+rVV10, in VASP, 10 runs (108 atoms): 496 to 833 s each on 16 vCPUs (AMD EPYC, Intel Xeon).", "r²SCAN+rVV10 vibrations of the gas in the held film, in VASP, 10 runs (109 atoms): 667 to 1,237 s each on 16 vCPUs (AMD EPYC, Intel Xeon)."]}